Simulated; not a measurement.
{"formula": "YCoSb2", "space_group": "P4/nmm", "property": "band gap", "method": {"name": "HSE06, without phonons or spin–orbit coupling", "program": "dft", "known_error": "In our tests HSE06 closed several narrow gaps, of up to 0.3 eV, and an optical one of 0.75 eV. A zero can also be false where the real crystal has a lower symmetry."}, "notes": ["The run keeps the crystal's symmetry, so it could miss a gap that needs orbitals or charges to order.", "The remaining notes are on the crystal's structure and ground state.", "r²SCAN puts the magnetic metals Cr, Fe and Co too low in energy beside many of their compounds, so one that has been made can seem unstable, most of all where that element is among its competing phases.", "r²SCAN can give a metal moments that are too large, or that the real one lacks, and can choose the wrong order."], "caution": "The crystal's structure or ground state is in some doubt; see the notes after the results.", "values": {"band_gap_eV": 0.0}, "structure": {"origin_choice": 2, "cell": {"a": 4.337, "c": 9.475}, "sites": [["Y", "2c", 0.25, 0.25, 0.2379], ["Co", "2a", 0.75, 0.25, 0], ["Sb", "2b", 0.75, 0.25, 0.5], ["Sb", "2c", 0.25, 0.25, 0.8608]], "relaxed_in": "r²SCAN", "starting_structure": "a calculated one from the Alexandria database"}, "ground_state": {"method": "r²SCAN", "program": "dft", "energy_above_hull_meV_per_atom": 110, "band_gap_eV": 0.0, "band_gap_with_spin_orbit_eV": 0.0, "magnetic_order": "antiferromagnetic"}, "notes_on_the_results": {"notes": ["The remaining notes are on the crystal's structure and ground state.", "In its magnetic order, a distortion shifts atoms by up to 0.03 Å, which is averaged out in the structure that is given."]}, "run_times": {"this_property": ["HSE06 single point with band energies (32 atoms, 12 k-points, bands at 11 k-points, spin-polarised): 3.5 min on 32 vCPUs (AMD EPYC).", "HSE06 single point (32 atoms, 12 k-points, spin-polarised): 1.8 min on 32 vCPUs (AMD EPYC).", "Together these used 2.8 vCPU-hours."]}}